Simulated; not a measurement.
{"material": "amorphous SiO₂/largely crystalline HfO₂ with an oxide layer of 75% Ce and 25% Tc", "family": "dipole layers between amorphous silica and largely crystalline hafnia", "design": {"dopant": "Ce", "codopant": "Tc", "share": 25}, "added_cations_1e14_per_cm2": {"Ce": 5.44, "Tc": 1.81}, "method": "Learned potentials made this structure. NEP89 quenched the two films, and PET-MAD relaxed them, and then, with every mass set to 25 u, melted the middle of the stack at 5000 K, held it at 3200 K for 4.5 ps, cooled it to 1400 K in 9 ps and then to 100 K, and relaxed it. r²SCAN at 500 eV (PAW, Γ point, dipole correction) then relaxed it for up to 12 steps, towards 0.12 eV/Å. Atoms tagged 0 stayed where the potentials put them, and those tagged 2 moved as one body. The undoped stacks' and crystalline oxides' values were calculated beforehand in the DFT code, with the same PAW files. A threshold shift is the vacuum step of a blank, which is the same stack with a layer of HfO₂, less this stack's. In trials with Tc alone, no chain of bonds joined the silica to the hafnia in 8 of 11 cells. The shift of such a cell is that of two separate faces with the oxide between them, and not of a bonded gate stack.", "check_against_measurements": "This method missed its check: for six elements, differences between mean shifts were 0.32 V off, where 0.25 was allowed and predicting no change gives 0.44. That supports a large change's direction, and not its size. The other quantities are unchecked. No measured shift was compared for Ce. No measured shift was compared for Tc.", "limits": "There is no silicon channel, gate metal or fixed charge, and the layer was put at the interface by hand. The potentials have no explicit long-range electrostatics. PET-MAD's energies favour large dipoles more than r²SCAN's do, so it probably exaggerates differences between layers. The slab's free faces can set its gap. The melt's height is fixed by an assumed volume for each oxide, which the added thickness mostly repeats.", "note": "This is one small glass. Its step scatters from glass to glass by 0.6 to 1.2 V, depending on the layer, so only the mean of many is a prediction. A state's shares are as the DFT code divides it among the atoms, and another division would give other shares.", "zero_of_the_shifts": "The blank only adds HfO₂ to HfO₂, which should shift nothing, yet its vacuum step lies 0.26 ± 0.05 V from that of the stack with no layer, for an unknown cause. So the zero of these shifts is unsure by about that much, and those from the blank were mostly more negative than the measured ones.", "threshold_shift_of_all_cells_V": {"mean": -0.52, "standard_error": 0.061, "cells": 114, "mean_from_the_stack_with_no_layer": -0.253}, "r2SCAN": {"vacuum_step_hafnia_less_silica_eV": -0.138, "slab_gap_eV": 0.412, "highest_filled_state_shares": {"Si": 0.0, "O": 0.95, "Hf": 0.04, "Ce": 0.01, "Tc": 0.0}, "lowest_empty_state_shares": {"Si": 0.01, "O": 0.47, "Hf": 0.0, "Ce": 0.05, "Tc": 0.47}, "threshold_shift_V": -1.728, "largest_force_left_eV_per_angstrom": 0.102, "dopants": {"Ce": {"effective_coordination_number": 5.39, "oxygen_bond_angstrom": 2.259, "share_of_its_oxygens_on_Si": 0.3, "share_of_its_oxygens_on_Hf": 0.83}, "Tc": {"effective_coordination_number": 3.9, "oxygen_bond_angstrom": 1.744, "share_of_its_oxygens_on_Si": 0.22, "share_of_its_oxygens_on_Hf": 0.33}}, "Si_O_Si_bridges": 40, "oxygens_on_one_Si": 16, "O_O_bonds": 0}, "structure_from_the_learned_potentials": {"cell_angstrom": [10.5, 10.5, 30.0], "elements": "Si O O O O Si O Si O O O O O O O O Si O O O O Si Si O Si Si Si Si O O O O O O O O O Si O O O Si Si O O O Si O Si Si Si Si O O Si O O O O O O O Si Si O O Si Si O Si O O O O O O O Hf O O O O O O Hf Hf Hf Hf Hf Hf Hf O O Hf Hf Hf Hf Hf Hf Hf Hf Hf Hf O O O O O Hf O O O Hf O O Hf O O O O O O O O O O O O O Hf O O Hf O O O O O Hf O O O O O Ce O O O O Ce O O O O Ce Ce O Ce Tc O O O O O Tc O O O O Ce O", "tags": "000001100110010111111111100010001000000110111110011101001001010011111110221112121112121112222121111112212212211121221112221222122211222211122112111111111111111111111111111", "positions_angstrom": [[9.438, 1.567, 7.178], [3.667, 6.087, 7.337], [10.252, 8.343, 5.558], [7.912, 2.169, 7.331], [0.241, 3.894, 8.459], [0.743, 9.382, 10.581], [9.91, 3.626, 13.122], [0.986, 3.529, 7.086], [6.335, 0.138, 7.092], [10.442, 4.856, 10.866], [8.136, 3.013, 15.166], [3.45, 8.221, 8.861], [4.907, 9.695, 5.201], [0.65, 0.818, 13.28], [9.073, 8.654, 8.057], [9.246, 0.513, 16.022], [6.658, 6.339, 13.307], [6.435, 3.586, 11.06], [1.964, 3.754, 12.448], [5.747, 9.115, 11.0], [10.035, 10.405, 10.815], [6.237, 7.623, 10.596], [0.078, 7.556, 18.3], [1.612, 6.371, 14.505], [9.74, 4.761, 9.388], [6.342, 1.71, 7.448], [2.511, 9.424, 8.271], [1.383, 8.343, 5.761], [1.414, 0.354, 15.73], [2.467, 2.821, 7.208], [5.47, 8.047, 7.141], [5.261, 2.635, 6.632], [6.02, 6.636, 11.871], [9.355, 0.16, 6.397], [1.267, 4.969, 6.412], [10.402, 2.577, 6.322], [9.43, 6.233, 8.798], [3.481, 10.419, 5.612], [10.253, 1.352, 8.572], [1.769, 10.074, 9.53], [5.483, 6.798, 9.381], [2.72, 5.62, 6.091], [9.576, 3.672, 14.707], [8.3, 4.01, 9.366], [8.267, 1.67, 10.419], [3.0, 9.634, 14.196], [3.242, 3.116, 13.244], [7.583, 8.795, 5.812], [6.082, 9.27, 6.277], [7.281, 2.873, 9.92], [6.16, 3.516, 12.643], [9.166, 7.698, 9.345], [2.229, 6.995, 5.327], [0.324, 2.343, 10.961], [9.071, 9.065, 6.468], [2.196, 9.582, 5.042], [7.436, 4.806, 17.779], [1.453, 8.596, 7.367], [3.56, 4.339, 5.424], [7.828, 7.749, 10.225], [3.37, 10.364, 7.253], [0.043, 8.016, 10.158], [4.518, 7.212, 8.15], [3.714, 2.834, 6.111], [5.498, 8.716, 13.908], [7.953, 7.25, 13.619], [0.131, 1.314, 16.26], [0.441, 3.672, 11.885], [9.24, 5.146, 15.228], [9.835, 1.365, 10.164], [4.586, 3.903, 12.815], [3.457, 1.497, 5.181], [0.26, 9.836, 22.931], [3.764, 2.062, 23.139], [6.134, 2.15, 9.001], [10.351, 4.25, 19.509], [6.602, 2.056, 13.147], [7.263, 0.59, 24.52], [3.089, 3.117, 14.887], [7.259, 9.836, 22.933], [7.109, 8.935, 19.028], [7.363, 5.585, 20.184], [3.773, 5.946, 20.356], [5.511, 6.997, 24.951], [7.537, 9.855, 20.81], [3.762, 0.588, 24.519], [7.231, 4.941, 15.811], [3.459, 1.07, 15.154], [3.376, 6.759, 18.654], [2.011, 8.427, 23.416], [9.012, 3.18, 23.435], [9.01, 4.554, 24.905], [2.013, 1.74, 24.955], [4.002, 3.663, 17.044], [5.512, 8.427, 23.415], [0.227, 9.782, 20.792], [7.276, 1.212, 15.422], [1.067, 2.71, 19.549], [3.758, 9.688, 20.848], [7.218, 6.76, 18.509], [3.803, 4.034, 20.591], [7.26, 5.846, 24.53], [3.761, 5.847, 24.53], [2.607, 3.646, 18.833], [9.01, 6.996, 24.951], [5.51, 9.801, 24.882], [0.015, 7.501, 16.63], [2.009, 4.554, 24.904], [5.512, 3.179, 23.436], [8.689, 3.414, 21.217], [2.63, 7.877, 16.642], [2.066, 3.188, 21.286], [0.261, 5.846, 24.529], [5.524, 8.915, 21.28], [3.759, 4.587, 22.95], [0.262, 0.59, 24.519], [9.086, 8.474, 21.285], [0.563, 1.584, 17.814], [3.269, 8.628, 19.197], [0.26, 4.588, 22.949], [5.511, 4.555, 24.904], [7.262, 4.588, 22.949], [1.995, 8.748, 21.38], [0.262, 2.065, 23.14], [9.014, 9.799, 24.884], [2.01, 6.996, 24.949], [9.211, 0.505, 20.664], [3.761, 7.31, 23.134], [0.26, 7.31, 23.132], [9.012, 8.426, 23.416], [4.226, 0.421, 19.326], [5.049, 3.83, 18.816], [2.013, 3.179, 23.436], [9.012, 1.739, 24.957], [7.261, 7.31, 23.133], [7.263, 2.064, 23.141], [0.903, 4.904, 16.643], [0.358, 9.062, 18.817], [5.962, 10.485, 18.151], [5.514, 1.739, 24.958], [2.012, 9.801, 24.884], [6.816, 9.599, 16.371], [4.256, 9.929, 16.854], [3.756, 9.835, 22.931], [4.999, 8.044, 15.827], [1.642, 0.647, 20.086], [7.489, 7.018, 16.45], [7.057, 4.718, 13.329], [9.243, 6.94, 18.927], [8.431, 8.605, 15.189], [6.689, 0.941, 19.894], [5.262, 7.1, 17.923], [5.614, 3.758, 15.973], [5.511, 3.247, 21.29], [2.406, 10.349, 18.008], [6.998, 3.203, 19.639], [5.751, 6.239, 14.681], [5.793, 10.421, 12.768], [1.338, 9.838, 13.622], [7.726, 10.273, 13.935], [5.353, 0.794, 14.894], [1.341, 6.6, 18.603], [3.375, 1.773, 17.041], [3.456, 1.497, 13.051], [1.546, 6.38, 16.174], [1.587, 9.12, 11.955], [6.768, 1.586, 17.363], [3.266, 5.58, 16.795], [0.194, 8.757, 14.266], [9.362, 5.402, 20.89], [0.174, 2.703, 15.423]]}, "structure_after_r2SCAN": {"cell_angstrom": [10.5, 10.5, 30.0], "elements": "Si O O O O Si O Si O O O O O O O O Si O O O O Si Si O Si Si Si Si O O O O O O O O O Si O O O Si Si O O O Si O Si Si Si Si O O Si O O O O O O O Si Si O O Si Si O Si O O O O O O O Hf O O O O O O Hf Hf Hf Hf Hf Hf Hf O O Hf Hf Hf Hf Hf Hf Hf Hf Hf Hf O O O O O Hf O O O Hf O O Hf O O O O O O O O O O O O O Hf O O Hf O O O O O Hf O O O O O Ce O O O O Ce O O O O Ce Ce O Ce Tc O O O O O Tc O O O O Ce O", "tags": "000001100110010111111111100010001000000110111110011101001001010011111110221112121112121112222121111112212212211121221112221222122211222211122112111111111111111111111111111", "positions_angstrom": [[9.438, 1.567, 7.178], [3.667, 6.087, 7.337], [10.252, 8.343, 5.558], [7.912, 2.169, 7.331], [0.241, 3.894, 8.459], [0.715, 9.392, 10.568], [9.771, 3.585, 13.144], [0.986, 3.529, 7.086], [6.335, 0.138, 7.092], [10.347, 4.84, 10.888], [7.968, 2.965, 15.199], [3.45, 8.221, 8.861], [4.907, 9.695, 5.201], [0.439, 0.757, 13.321], [9.073, 8.654, 8.057], [9.068, 0.459, 16.057], [6.545, 6.313, 13.339], [6.401, 3.582, 11.059], [1.84, 3.788, 12.499], [5.734, 9.096, 10.954], [10.001, 10.404, 10.792], [6.226, 7.6, 10.594], [-0.086, 7.506, 18.348], [1.553, 6.35, 14.56], [9.715, 4.754, 9.38], [6.342, 1.71, 7.448], [2.511, 9.424, 8.271], [1.383, 8.343, 5.761], [1.224, 0.314, 15.726], [2.467, 2.821, 7.208], [5.47, 8.047, 7.141], [5.261, 2.635, 6.632], [5.968, 6.636, 11.879], [9.355, 0.16, 6.397], [1.267, 4.969, 6.412], [10.402, 2.577, 6.322], [9.43, 6.233, 8.798], [3.481, 10.419, 5.612], [10.253, 1.352, 8.572], [1.777, 10.068, 9.544], [5.485, 6.777, 9.37], [2.72, 5.62, 6.091], [9.41, 3.627, 14.731], [8.268, 4.011, 9.338], [8.241, 1.676, 10.398], [2.799, 9.606, 14.297], [3.11, 3.105, 13.267], [7.583, 8.795, 5.812], [6.082, 9.27, 6.277], [7.254, 2.881, 9.916], [6.054, 3.485, 12.63], [9.155, 7.693, 9.344], [2.229, 6.995, 5.327], [0.275, 2.34, 10.988], [9.071, 9.065, 6.468], [2.196, 9.582, 5.042], [7.265, 4.779, 17.847], [1.453, 8.596, 7.367], [3.56, 4.339, 5.424], [7.825, 7.722, 10.238], [3.37, 10.364, 7.253], [0.031, 8.017, 10.159], [4.518, 7.212, 8.15], [3.714, 2.834, 6.111], [5.192, 8.691, 13.884], [7.806, 7.262, 13.68], [-0.045, 1.268, 16.292], [0.328, 3.666, 11.926], [9.088, 5.097, 15.27], [9.809, 1.372, 10.158], [4.47, 3.832, 12.772], [3.457, 1.497, 5.181], [-0.008, 9.798, 23.007], [3.496, 2.024, 23.215], [6.115, 2.148, 8.995], [10.132, 4.178, 19.57], [6.466, 2.02, 13.137], [6.995, 0.552, 24.596], [2.987, 3.123, 14.909], [6.991, 9.797, 23.009], [6.904, 8.881, 19.096], [7.185, 5.582, 20.263], [3.537, 5.904, 20.416], [5.243, 6.958, 25.027], [7.297, 9.811, 20.897], [3.494, 0.55, 24.594], [7.083, 4.899, 15.892], [3.305, 1.068, 15.181], [3.223, 6.737, 18.714], [1.743, 8.389, 23.492], [8.744, 3.142, 23.511], [8.742, 4.516, 24.981], [1.744, 1.702, 25.031], [3.836, 3.621, 17.134], [5.244, 8.388, 23.491], [-0.017, 9.723, 20.864], [7.088, 1.172, 15.486], [0.855, 2.649, 19.616], [3.491, 9.672, 20.933], [7.044, 6.72, 18.593], [3.556, 3.996, 20.671], [6.992, 5.808, 24.606], [3.493, 5.809, 24.605], [2.406, 3.54, 18.893], [8.742, 6.957, 25.027], [5.242, 9.763, 24.958], [-0.13, 7.463, 16.671], [1.741, 4.516, 24.98], [5.244, 3.14, 23.512], [8.451, 3.397, 21.293], [2.516, 7.825, 16.689], [1.805, 3.154, 21.346], [-0.007, 5.808, 24.604], [5.263, 8.911, 21.332], [3.491, 4.548, 23.026], [-0.006, 0.552, 24.595], [8.843, 8.428, 21.338], [0.382, 1.516, 17.845], [3.05, 8.599, 19.264], [-0.008, 4.55, 23.025], [5.243, 4.516, 24.98], [6.994, 4.55, 23.025], [1.737, 8.694, 21.44], [-0.006, 2.027, 23.216], [8.746, 9.761, 24.96], [1.742, 6.958, 25.025], [8.978, 0.458, 20.716], [3.493, 7.272, 23.21], [-0.008, 7.271, 23.208], [8.744, 8.387, 23.492], [4.019, 0.377, 19.37], [4.851, 3.833, 18.898], [1.745, 3.14, 23.511], [8.744, 1.7, 25.033], [6.993, 7.271, 23.209], [6.995, 2.026, 23.217], [0.786, 4.836, 16.625], [0.17, 9.013, 18.865], [5.765, 10.423, 18.216], [5.246, 1.701, 25.034], [1.744, 9.763, 24.96], [6.656, 9.552, 16.415], [4.099, 9.878, 16.893], [3.488, 9.797, 23.007], [4.785, 8.003, 15.848], [1.449, 0.572, 20.127], [7.344, 6.986, 16.515], [6.923, 4.69, 13.344], [9.074, 6.893, 18.962], [8.291, 8.558, 15.316], [6.467, 0.894, 19.938], [5.097, 7.087, 17.961], [5.454, 3.748, 16.057], [5.251, 3.183, 21.355], [2.233, 10.308, 18.069], [6.78, 3.159, 19.77], [5.632, 6.222, 14.707], [5.712, 10.363, 12.764], [1.174, 9.8, 13.663], [7.526, 10.197, 13.992], [5.186, 0.75, 14.901], [1.181, 6.549, 18.614], [3.209, 1.736, 17.057], [3.235, 1.476, 13.082], [1.402, 6.34, 16.224], [1.503, 9.144, 11.991], [6.543, 1.521, 17.392], [3.107, 5.536, 16.892], [0.033, 8.706, 14.268], [9.199, 5.376, 20.984], [-0.002, 2.65, 15.449]]}, "run_times": ["melt and quench of 2 cells with the learned potential PET-MAD, 64 runs (171 atoms): 2,659 to 7,281 s each on 4 vCPUs (AMD EPYC, Intel Xeon).", "r²SCAN relaxation, 127 runs (171 atoms): 703 to 15,956 s each on 16 vCPUs (AMD EPYC, Intel Xeon).", "HSE06 single point, 4 runs (171 atoms): 905 to 3,491 s each on 16 vCPUs (AMD EPYC, Intel Xeon).", "r²SCAN relaxation, with no result as it passed its time limit: 21,604 s on 16 vCPUs (AMD EPYC)."]}